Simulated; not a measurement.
{"formula": "LiNi4Cd", "space_group": "F-43m", "property": "electric field gradients and quadrupole couplings", "method": {"name": "r²SCAN", "program": "our DFT code", "known_error": "In our tests on 74 crystals, none a known magnet or with a U, 83 quadrupole couplings lay typically 10% from the measured ones, but small ones can be far off, and in four salts with nearly degenerate d orbitals Fe's Mössbauer splittings were mostly 1.6 to 3 times too large."}, "notes": ["The gradients are for atoms at rest. Vzz is the tensor's principal value of largest size. A coupling is the size of eQVzz/h, for the isotope's tabulated quadrupole moment Q (Stone, IAEA, INDC(NDS)-0833, 2021).", "The gradient at Ni is less sure than the known error says. In our repeats of gradients over 0.3 × 10²¹ V/m² that passed our other checks, our DFT code's and VASP's sizes differed by over a quarter at 17 of 48 sites of Ni and 12 of 44 of Ir, against 4% of all others.", "The gradients are those of the magnetic state, whose order, uneven filling of the orbitals or slight distortion can give a site a gradient or an asymmetry that the structure's symmetry forbids. Where it makes a site's atoms differ, the largest is given. An NQR line leaves out the hyperfine field of that order, which would split it."], "caution": "The crystal's structure or ground state is in some doubt; see the notes after the results.", "structure": {"cell": {"a": 6.716}, "sites": [["Li", "4a", 0, 0, 0], ["Ni", "16e", 0.6253, 0.6253, 0.6253], ["Cd", "4c", 0.25, 0.25, 0.25]], "relaxed_in": "r²SCAN", "starting_structure": "a calculated one from the Alexandria database"}, "values": {"sites": {"Li": {"Vzz_1e21_V_per_m2": 0.0}, "Ni": {"Vzz_1e21_V_per_m2": 0.14, "asymmetry": 0.0, "Vzz_axis": "along ⟨111⟩", "isotope": "61Ni", "quadrupole_coupling_size_MHz": 0.558, "highest_NQR_line_MHz": 0.279}, "Cd": {"Vzz_1e21_V_per_m2": 0.0}}}, "ground_state": {"method": "r²SCAN", "program": "our DFT code", "energy_above_hull_meV_per_atom": 86, "magnetic_order": "ferromagnetic"}, "notes_on_the_results": {"notes": ["By Löwdin's projections, Ni's d orbitals hold 8.93 electrons, and dxy + dx²−y² − (dxz + dyz)/2 − dz² is +0.21, with z along the axis of Vzz. These counts move charge from anions to cations, so they compare only between sites with like neighbours, and to about 0.03 electron. A positive imbalance makes Vzz more positive, but uneven p orbitals, which aren't counted, often outweigh it.", "The remaining notes are on the crystal's structure and ground state.", "DFT often gives a metal weak moments that the real one lacks, so this one's may not be real."]}, "run_times": {"this_property": ["Our DFT code, r²SCAN single point with electric field gradients, 2 runs (6 atoms, spin-polarised): 46 s (14×14×14 k-mesh) and 67 s (17×17×17 k-mesh) on 4 vCPUs (AMD EPYC).", "Our DFT code, r²SCAN single point (6 atoms, 11×11×11 k-mesh, spin-polarised): 23 s on 4 vCPUs (AMD EPYC).", "Together these used 9.1 vCPU-minutes."]}}